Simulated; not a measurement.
{"formula": "Ag2BeGeSe4", "space_group": "I-4", "property": "point defect", "of": {"defect": "Li on Be's site"}, "method": {"name": "HSE06 supercell at one k-point, with the atoms held where r²SCAN left them after a search in PBEsol, and corrected for its size", "program": "VASP 6.6.1, with our DFT code for the band gap and the permittivities, our DFT code for the step to the valence-band top, and pydefect 0.10.1 for the correction", "known_error": "Only two deep acceptors' levels were checked, which were 0.06 and 0.13 eV deeper than measured. Any check of this hybrid's levels against measurement, here or in the notes, used r²SCAN's step from the supercell's highest filled level to the valence-band top. None was repeated with the hybrid's own step, which is used here. That step is calculated in our DFT code, and is taken to be the same in VASP."}, "notes": ["Charges from +1 to −1 were calculated, in a supercell of 48 atoms whose images lie 10.7 Å apart. There, at one mean-value k-point, away from Γ, VASP relaxed six defect structures with PBEsol, and then, with r²SCAN, the best at each charge that the defect held. A relaxation stops, often at its first step in the second functional, once it is predicted to gain under 4 meV more in the first or 8 meV in the second, and that gain is counted. One that runs out of steps may have up to 50 meV left. The size correction (after Kumagai and Oba) uses a static permittivity of 10.4 to 10.8 by axis.", "Only the nearest neighbours are listed, so longer bonds may be left out.", "The remaining notes are on the crystal's structure and ground state.", "r²SCAN puts Cu's and Ag's filled d levels too high, so such a compound's gap is typically 0.6 to 1.1 eV too narrow, and can close."], "caution": "Some of these results are doubtful; see the notes after them.", "values": {"host_band_gap_eV": 1.69, "stable_charges": [0, -1], "transition_levels": [{"charges": "0/-1", "above_valence_band_eV": null, "below_conduction_band_eV": null}]}, "structure": {"cell": {"a": 5.937, "c": 10.444}, "sites": [["Ag", "2a", 0, 0, 0], ["Ag", "2c", 0, 0.5, 0.25], ["Be", "2b", 0, 0, 0.5], ["Ge", "2d", 0, 0.5, 0.75], ["Se", "8g", 0.2022, 0.2414, 0.6183]], "relaxed_in": "r²SCAN", "starting_structure": "a calculated one from the Alexandria database"}, "ground_state": {"method": "r²SCAN", "program": "our DFT code", "energy_above_hull_meV_per_atom": 8, "magnetic_order": "none"}, "notes_on_the_results": {"notes": ["VASP then ran HSE06 on three of the defect's structures and on the perfect cell, with the atoms held. Those are the states that were stable in r²SCAN or might become so, and the hybrid hasn't tested any other charge. The valence-band top is the perfect cell's highest level, moved by HSE06's own step from its k-point to the true top, and the gap of 1.7 eV is HSE06's by our DFT code. The step from the perfect cell's highest filled level to the valence-band top is 0.22 eV, by two HSE06 runs in our DFT code on r²SCAN's structures: the perfect supercell at its one k-point, and the crystal's own cell on a k-mesh. Having only one k-point shifts that level, usually downwards through the exact exchange, and counting the step from it cancels that error.", "A carrier is widely spread in the hybrid. In so small a cell its exchange with itself and the size correction then make its level too deep, so that isn't settled. In our tests such acceptors came out 0.15 to 0.35 eV deeper than measured.", "As the Fermi level rises through the gap, the defect's charge goes from 0 to −1. (0/−1) isn't settled, and came out 0.16 eV above the valence-band top and 1.53 eV below the conduction-band bottom. No positive state was found to be stable in the gap (though the crossing (+1/0) lies only 0.21 eV inside the valence band).", "At a charge of −1, it has 4 Se at 2.43 Å, where Be had 4 Se at 2.24 Å. At a charge of 0, with one unpaired electron and 62% of the atoms' spin on six Se and two Ag, it has 4 Se at 2.45 Å, where Be had 4 Se at 2.24 Å.", "At a charge of 0 a carrier has a wide orbital, which in so small a cell gains up to 0.12 eV too much by exchange with itself, so it may be bound that much less."]}, "run_times": {"this_property": ["Our DFT code, r²SCAN single point (8 atoms, 4×4×4 k-mesh): 5 s on 4 vCPUs (AMD EPYC 9R45).", "Our DFT code, HSE06 single point with band energies (8 atoms, 75 k-points, bands at 3 k-points): 54 s on 16 vCPUs (AMD EPYC).", "Our DFT code, r²SCAN single point with band energies (8 atoms, 5×5×5 k-mesh, bands at 4 k-points): 14 s on 4 vCPUs (AMD EPYC).", "Our DFT code, r²SCAN DFPT Γ-point phonons, permittivity and Born charges with their ground state (8 atoms, 128 k-points, 432-point k-mesh for the density and further k-points of its own for the field's response): 1.7 min on 16 vCPUs (Intel Xeon).", "pydefect, finite-size charge corrections, 8 runs: 2 to 3 s each on 4 vCPUs (AMD EPYC), summing to 18 s.", "Our DFT code, HSE06 single point of the perfect supercell for the step to the valence-band top (48 atoms, 1 k-point): 24 s on 16 vCPUs (Intel Xeon).", "Our DFT code, HSE06 single point with band edges for the step to the valence-band top (8 atoms, 125 k-points): 14 s on 16 vCPUs (Intel Xeon).", "Its runs, timed or not, include those on the perfect crystal, and the semilocal search for the defect's structures."]}}